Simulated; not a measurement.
{"film": "amorphous Ga₂O₃", "defect": "an oxygen vacancy", "method": "Plane-wave PAW DFT in VASP 6.6.1, with the potentials In_d, Ga_d_GW, Zn, O and H, at 450 eV, in a periodic amorphous cell of about 72 metal atoms, made self-consistent at the one k-point (¼, ¼, ¼). Each run begins with a rough one in PBEsol, which in a charged cell gives a BRMIX warning, as it starts from neutral atoms. Every run is a single point at a structure that r²SCAN relaxed in our DFT code, in a cell that a learned potential had quenched. A defect's structure is a minimum from a search about one site. It needn't be the lowest there, nor its charge the stable one. The cell has one defect for about 100 O, and a uniform background cancels any charge. Its O are matched to the perfect film's by the least movement, which also names any vacant site, and a distance from the defect is from the nearest of that site and its H. r²SCAN and LAK are meta-GGAs, and HSE06 is a screened hybrid. A quadrupole coupling, as NMR sees it, is C_Q = eQV_zz/h, where V_zz is the largest principal value in size of the electric field gradient at the nucleus, with the atoms at rest and no spin. η is that tensor's asymmetry, from 0 to 1, and near 1 the sign of C_Q means little. Q is 2.85783 for ²H, −25.58 for ¹⁷O, 772 for ¹¹⁵In, 107 for ⁷¹Ga and 122 for ⁶⁷Zn, in mb (Pyykkö, Mol. Phys. 116, 1328, 2018), the last good to 8%. The cores are frozen, so their polarisation is left out. The atoms described are any H, any hydroxyl's O, the nearest metal to any H on metal and, where electrons are trapped, the nearby metal or pair of metals whose spheres gain most s electrons in r²SCAN. Beside an H, those must also match the metals that hold the electrons in our DFT code. If that leaves no O or no metal, the most changed one is added, which is that within 4 Å whose 1s level the defect moves most, up or down. In, Ga and Zn count as bonded to O within 2.65, 2.35 and 2.5 Å, and to H within 2.45, 2.2 and 2.25, and H to O within 1.3.", "film's_making": "The film is modelled by 8 cubic, periodic and stoichiometric cells of 180 atoms, with no surface and no hydrogen of their own. A learned potential cooled each from a melt, at 10 K/ps from 1,900 to 700 K, at no pressure. r²SCAN relaxed the cells to zero pressure, though a cube keeps a shear stress of about 1 GPa, and aged them: it put a vacancy (neutral, and +2) or a proton at each O, or a hydride beside each metal atom, relaxed, undid that and relaxed again, and kept any form that was over 0.04 eV lower with no O–O or metal–metal bond. A wider search can still find lower ones. A sputtered or ALD film isn't made so, and its structure may differ.", "known_errors": "Against PySCF's r²SCAN with all electrons in 11 small molecules, the gradients at In, Ga and Zn were on average 10 to 12% too small with the usual potentials, and 2 to 4% with semicore ones, which free the next s and p shells. With either they were about 4% too small at O, and 3% too large at H. In four cells of amorphous InGaZnO₄, semicore potentials raised In's by 10%, Ga's by 9% and Zn's by 4%. No value here is corrected for that. In five defects' cells with the usual potentials, a cutoff of 600 eV or four k-points moved an element's in r²SCAN by under 1% on average. No larger cell was tried, and no second code has repeated a film.", "lab_check": "Against seven measured couplings of Zn, Ga and O in crystalline oxides and hydroxides, r²SCAN's median miss was 20%, which misses our bar of 15%, LAK's 20% and HSE06's 18%. r²SCAN's were 20 to 26% too small at three Ga, 43% at the one Zn, and up to 17% too large at three O. With semicore potentials, which we tried afterwards, its median miss was 18%. We found none at In or H, or in a film.", "series": "Quadrupole couplings: oxygen vacancies in amorphous Ga₂O₃", "cell": {"name": "cell 5, site 112", "atoms_with_no_defect": "Ga72 O108", "side_Å": 12.87, "film's_density_g/cm³": 5.26}, "charge": "0", "metals_about_the_vacant_site_in_the_perfect_film": "Ga3", "atoms_within_4_Å_of_the_defect_or_described_below,_by_their_numbers_in_this_cell,_xyz_in_Å": "the vacant site: 0.00 0.00 0.00; Ga 19: -1.23 -0.28 0.65; Ga 11: 0.94 1.37 0.06; O 141: -0.19 1.50 -1.79; O 77: -2.13 -0.66 -1.01; Ga 56: -0.89 -0.20 -2.33; O 109: -1.37 -2.08 1.16; O 148: 0.67 -1.26 -2.44; O 91: 1.79 1.35 1.83; O 157: 0.31 3.14 0.27; O 145: -2.66 0.31 1.79; O 146: 2.67 1.80 -0.75; Ga 38: -1.25 2.95 -0.88; Ga 32: 0.11 -3.14 1.22; Ga 23: 1.64 -2.67 -1.67; O 84: 3.15 -1.68 -1.04; O 178: 1.14 -3.60 -0.17; O 79: -2.84 1.99 -1.59; O 156: 3.11 -1.34 1.80", "nuclei": [{"nucleus": "¹⁷O of atom 145", "is": "the most changed O within 4 Å", "neighbours_(and_how_many_O_each_metal_has)": "Ga at 1.87 Å (4 O), Ga at 1.91 Å (4 O), Ga at 1.92 Å (3 O)", "from_the_defect_Å": 3.22, "in_the_perfect_film": "Ga at 1.82 Å (4 O), Ga at 1.89 Å (4 O), Ga at 1.93 Å (4 O)", "moved_from_there_Å": 0.11, "in_the_perfect_film_in_r²SCAN": {"C_Q_MHz": 4.49, "η": 0.68}, "C_Q_MHz": {"r²SCAN": 4.64, "LAK": 4.38, "HSE06": 4.79}, "η": {"r²SCAN": 0.77, "LAK": 0.79, "HSE06": 0.74}}, {"nucleus": "⁷¹Ga of atom 19", "is": "a metal with a share of the trapped electrons", "neighbours": "O at 1.88, 1.92 and 1.93 Å; nearest metal Ga at 2.78 Å", "from_the_defect_Å": 1.42, "in_the_perfect_film": "O at 1.80, 1.82, 1.82 and 1.85 Å; nearest metal Ga at 2.85 Å", "moved_from_there_Å": 0.44, "s_electrons_gained_in_r²SCAN": 0.1, "in_the_perfect_film_in_r²SCAN": {"C_Q_MHz": 13.2, "η": 1.0}, "C_Q_MHz": {"r²SCAN": -22.9, "LAK": -24.2, "HSE06": -23.8}, "η": {"r²SCAN": 0.21, "LAK": 0.2, "HSE06": 0.22}}, {"nucleus": "⁷¹Ga of atom 11", "is": "a metal with a share of the trapped electrons", "neighbours": "O at 1.89, 1.96, 1.97 and 2.17 Å; nearest metal Ga at 2.78 Å", "from_the_defect_Å": 1.66, "in_the_perfect_film": "O at 1.87, 1.87, 1.88, 1.95 and 2.25 Å; nearest metal Ga at 2.90 Å", "moved_from_there_Å": 0.25, "s_electrons_gained_in_r²SCAN": 0.05, "in_the_perfect_film_in_r²SCAN": {"C_Q_MHz": -15.3, "η": 0.74}, "C_Q_MHz": {"r²SCAN": -11.0, "LAK": -12.3, "HSE06": -11.5}, "η": {"r²SCAN": 0.79, "LAK": 0.7, "HSE06": 0.77}}], "other_atoms_within_4_Å": {"columns": "the atom (and its neighbours), its distance from the defect in Å, C_Q in MHz in the perfect film in r²SCAN, the same here in r²SCAN, LAK and HSE06, and η here in r²SCAN", "rows": ["O 141 (Ga4) 2.34 2.21 2.59 2.47 2.65 0.89", "O 77 (Ga3) 2.45 5.73 6.27 5.91 6.42 0.69", "Ga 56 (4 O, was 5 O) 2.51 8.3 14.6 14.5 15.0 0.69", "O 109 (Ga3) 2.75 4.89 5.40 4.97 5.62 0.51", "O 148 (Ga3) 2.83 6.82 6.66 6.29 6.82 0.36", "O 91 (Ga3) 2.90 5.37 5.49 5.14 5.69 0.53", "O 157 (Ga3) 3.17 5.56 5.62 5.34 5.76 0.51", "O 146 (Ga3) 3.30 6.65 6.85 6.48 7.02 0.41", "Ga 38 (5 O) 3.33 17.6 18.3 18.4 18.9 0.73", "Ga 32 (4 O) 3.37 -21.1 20.4 20.5 21.2 0.86", "Ga 23 (4 O) 3.55 15.3 16.0 16.1 16.6 0.21", "O 84 (Ga3) 3.71 5.53 5.51 5.20 5.64 0.24", "O 178 (Ga2) 3.78 5.49 5.47 5.09 5.65 0.77", "O 79 (Ga3) 3.81 4.77 5.09 4.82 5.22 0.69", "O 156 (Ga3) 3.83 4.83 4.65 4.26 4.84 0.44"]}, "run_times": ["r²SCAN ground state, with core levels and field gradients, in VASP, 2 runs (179 to 180 atoms): 680 to 764 s each on 16 vCPUs (AMD EPYC, Intel Xeon).", "LAK ground state, with core levels and field gradients, in VASP (179 atoms): 781 s on 16 vCPUs (AMD EPYC).", "HSE06 ground state, with core levels and field gradients, in VASP (179 atoms): 3,931 s on 16 vCPUs (Intel Xeon)."]}